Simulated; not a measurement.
{"formula": "BiCdO2Cl", "space_group": "P2_1/m", "property": "the band gap in LAK, TASK, mTASK or HLE17, semilocal stand-ins for a hybrid", "method": {"name": "a meta-GGA made for gaps, starting from the crystal as relaxed in r²SCAN+rVV10", "program": "VASP 6.6.1", "settings": {"functional": "TASK"}, "run_in": "TASK", "in_general": "Each meta-GGA is self-consistent on the ground state's structure and magnetic order, without spin–orbit coupling. In our tests against measured gaps, mean errors for s–p semiconductors and wide-gap insulators were: TASK +0.1 and −0.5 eV, mTASK +0.4 and +0.5, LAK −0.2 and −2.4, HLE17 −0.3 and −1.7, and r²SCAN −0.6 and −2.5. All were low for oxides with empty d shells, and TASK averaged −0.7 in oxides and fluorides. VASP gives the levels, and our own scripts find the band edges. Any check in GPAW calls Libxc through a wrapper of our own for LAK and HLE17, and makes some of its PAW files afresh.", "caveats": ["With Tl, Pb or Bi, TASK's gaps lay 0.9 eV over the measured ones on average in our 15 tests, partly for want of spin–orbit coupling."]}, "notes": ["With Tl, Pb or Bi, TASK's gaps lay 0.9 eV over the measured ones on average in our 15 tests, partly for want of spin–orbit coupling."], "values": {"band_gap_in_TASK_in_eV": 4.55, "excess_of_the_least_direct_gap_over_the_band_gap_in_TASK_in_eV": 0.06}, "structure": {"cell": {"a": 6.035, "b": 4.132, "c": 7.586, "beta": 101.66}, "sites": [["Bi", "2e", 0.193, 0.25, 0.406], ["Cd", "2e", 0.1616, 0.25, 0.9083], ["O", "2e", 0.956, 0.25, 0.5921], ["O", "2e", 0.9876, 0.25, 0.1467], ["Cl", "2e", 0.5448, 0.25, 0.8171]], "relaxed_in": "r²SCAN+rVV10", "starting_structure": "a measured one from the Crystallography Open Database"}, "notes_on_the_results": {"notes": ["Band gap in TASK, by VASP, on the structure that r²SCAN+rVV10 gave: 4.55 eV, indirect, from a point near k = (0.21, 0, 0.21) to Γ. The least direct gap is 4.61 eV, at Γ. Here k is in the reciprocal axes of the conventional cell.", "Band gap in r²SCAN+rVV10 itself, by our DFT code in the ground state: 3.47 eV, indirect, from a point near k = (0.19, 0, 0.23) to the zone-boundary point k = (0, 0, 0.5)."]}, "run_times": {"this_calculation": ["VASP, TASK ground state and band-edge search (10 atoms, 48 k-points): 3.5 min on 16 vCPUs (Intel Xeon)."]}}